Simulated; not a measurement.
{"formula": "C8H6O2N2S4", "space_group": "P-1", "property": "band gap", "method": {"name": "HSE06, without phonons or spin–orbit coupling, but for the values that name the coupling", "program": "dft", "known_error": ""}, "notes": ["Coordinates of k are in the reciprocal axes of the conventional cell."], "values": {"band_gap_eV": 1.8, "gap_type": "indirect", "valence_top_at": "zone-boundary point k = (0.5, 0, 0.5)", "conduction_bottom_at": "zone-boundary point k = (0.5, 0.5, 0.5)", "least_direct_gap_eV": 1.86, "least_direct_gap_at": "zone-boundary point k = (0.5, 0, 0.5)", "band_gap_with_spin_orbit_eV": 1.8}, "structure": {"cell": {"a": 4.685, "b": 5.493, "c": 10.492, "alpha": 82.37, "beta": 82.49, "gamma": 86.12}, "sites": [["C", "2i", 0.0401, 0.2569, 0.3576], ["C", "2i", 0.0844, 0.0271, 0.443], ["C", "2i", 0.2507, 0.4734, 0.1473], ["C", "2i", 0.4417, 0.0717, 0.2451], ["H", "2i", 0.0678, 0.5984, 0.1724], ["H", "2i", 0.2319, 0.4042, 0.0562], ["H", "2i", 0.4513, 0.5674, 0.1384], ["O", "2i", 0.1526, 0.5873, 0.6226], ["N", "2i", 0.2494, 0.269, 0.2505], ["S", "2i", 0.2944, 0.9628, 0.8715], ["S", "2i", 0.372, 0.8482, 0.3798]], "relaxed_in": "r²SCAN+rVV10", "starting_structure": "a measured one from the Crystallography Open Database"}, "ground_state": {"method": "r²SCAN+rVV10", "program": "dft", "energy_above_hull_meV_per_atom": 214, "band_gap_eV": 1.24, "magnetic_order": "none"}, "notes_on_the_results": {"notes": ["Spin–orbit coupling doesn't change the gap in r²SCAN on this structure, and so is taken not to change HSE06's.", "The remaining notes are on the crystal's structure and ground state.", "Its volume ends 6% smaller than in the measured structure from which it began. The calculation leaves out thermal and zero-point expansion."]}, "run_times": {"this_property": ["HSE06 single point with band energies (22 atoms, 64 k-points, bands at 5 k-points): 21 s on 32 vCPUs (AMD EPYC).", "r²SCAN single point (22 atoms, 40 k-points): 11 s on 4 vCPUs (AMD EPYC).", "r²SCAN single point (22 atoms, 144 k-points): 10 s on 16 vCPUs (AMD EPYC).", "r²SCAN single point with band energies, 3 runs (22 atoms, 40 k-points): from 7 s (bands at 45 k-points) to 10 s (bands at 75 k-points) on 16 vCPUs (AMD EPYC), summing to 26 s.", "r²SCAN+SOC single point with band energies (22 atoms, 40 k-points, with a search for the band edges over many further k-points): 14 s on 16 vCPUs (AMD EPYC).", "Together these used 25 vCPU-minutes.", "Of these, the runs added for a study of the band edges with spin–orbit coupling (methods run: r²SCAN, r²SCAN+SOC) used 14 vCPU-minutes.", "A calculation may also rest on runs that weren't added for it."]}}